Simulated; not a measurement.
{"formula": "CaB4O7", "space_group": "P2_1/c", "property": "relaxed structure and ground state", "method": {"name": "r²SCAN+D4", "program": "dft", "in_general": "The crystal is relaxed with density functional theory in a plane-wave PAW code, using r²SCAN+D4, with spin. That is r²SCAN, a meta-GGA functional, with the D4 correction for dispersion forces. DFT starts from a learned potential's guess (PET-MAD or PET-OMat) where that lies near the starting structure, and from the starting structure too where the guess goes far. A few collinear magnetic orders are tried wherever a moment survives, and the relaxation keeps the starting symmetry unless such an order lowers it. All this is at 0 K, for perfectly ordered crystals, without zero-point energy, spin–orbit coupling or a Hubbard U. D4 adds an attraction between pairs of atoms, whose strength goes by their elements, their numbers of neighbours and their estimated charges, and a term for triples. For many elements the pairs' strength can change abruptly with the number of neighbours, which put steps of up to 40 meV per atom in the energies of their measured crystals as we scaled the cells. Such steps turned up with Be, Na, Mg, K, Ca, Cr, Mn, Fe, Co, Ni, Rb, Sr, Tc, Ru, Pd, In, Sn, Cs, Ba, Eu, Re, Os, Tl and Pb, though seldom with some of them. Smaller ones, of up to about 7 meV per atom, also turned up with some of the other elements, most often Mo and W."}, "notes": ["The dispersion term of r²SCAN+D4 can change abruptly with an atom's number of neighbours. As we scaled measured crystals' cells, this put steps of up to 25 meV per atom in the energies of some with Ca. We didn't check this crystal or its elements' references for such a step. One could make its cell and energy wrong."], "structure": {"cell": {"a": 7.782, "b": 9.874, "c": 14.373, "beta": 121.55}, "sites": [["Ca", "4e", 0.0159, 0.1174, 0.3469], ["Ca", "4e", 0.3614, 0.0811, 0.0658], ["B", "4e", 0.0844, 0.5688, 0.681], ["B", "4e", 0.1256, 0.7097, 0.55], ["B", "4e", 0.2221, 0.1078, 0.8013], ["B", "4e", 0.2256, 0.1799, 0.2093], ["B", "4e", 0.2762, 0.6721, 0.8676], ["B", "4e", 0.2919, 0.5851, 0.0348], ["B", "4e", 0.3034, 0.1071, 0.6536], ["B", "4e", 0.4374, 0.7072, 0.5414], ["O", "4e", 0.0094, 0.1478, 0.9267], ["O", "4e", 0.0702, 0.0245, 0.8011], ["O", "4e", 0.1222, 0.6521, 0.0429], ["O", "4e", 0.1501, 0.2499, 0.2618], ["O", "4e", 0.1997, 0.0479, 0.1785], ["O", "4e", 0.2194, 0.5764, 0.9156], ["O", "4e", 0.22, 0.6695, 0.7604], ["O", "4e", 0.2598, 0.6368, 0.5381], ["O", "4e", 0.2695, 0.0366, 0.7243], ["O", "4e", 0.3127, 0.0543, 0.5702], ["O", "4e", 0.3192, 0.2474, 0.6641], ["O", "4e", 0.3879, 0.7188, 0.4269], ["O", "4e", 0.3983, 0.1101, 0.9103], ["O", "4e", 0.4697, 0.6646, 0.0925]], "relaxed_in": "r²SCAN+D4", "starting_structure": "a measured one from the Crystallography Open Database", "before_relaxation": {"space_group": "P2_1/c", "cell": {"a": 7.85, "b": 9.95, "c": 14.381, "beta": 120.96}, "sites": [["Ca", "4e", 0.0176, 0.1179, 0.3476], ["Ca", "4e", 0.3633, 0.0809, 0.0667], ["B", "4e", 0.083, 0.568, 0.681], ["B", "4e", 0.131, 0.709, 0.551], ["B", "4e", 0.221, 0.108, 0.802], ["B", "4e", 0.224, 0.18, 0.208], ["B", "4e", 0.278, 0.673, 0.869], ["B", "4e", 0.29, 0.586, 0.035], ["B", "4e", 0.303, 0.106, 0.654], ["B", "4e", 0.436, 0.707, 0.541], ["O", "4e", 0.008, 0.147, 0.926], ["O", "4e", 0.069, 0.025, 0.802], ["O", "4e", 0.121, 0.654, 0.044], ["O", "4e", 0.149, 0.25, 0.261], ["O", "4e", 0.197, 0.049, 0.178], ["O", "4e", 0.219, 0.577, 0.916], ["O", "4e", 0.221, 0.668, 0.761], ["O", "4e", 0.259, 0.637, 0.538], ["O", "4e", 0.272, 0.037, 0.725], ["O", "4e", 0.31, 0.054, 0.57], ["O", "4e", 0.317, 0.248, 0.663], ["O", "4e", 0.386, 0.719, 0.426], ["O", "4e", 0.397, 0.11, 0.912], ["O", "4e", 0.471, 0.665, 0.093]]}}, "values": {"volume_Å3_per_atom": 9.8, "density_g_per_cm3": 2.76, "formation_energy_eV_per_atom": -2.828, "band_gap_eV": 6.42, "least_direct_gap_eV": 6.42, "magnetic_order": "none"}, "measured": ["The calculation began from the structure of COD 1531019 (Zayakina and Brovkin, Kristallografiya, 1977)."], "notes_on_the_results": {"notes": ["Relaxed CaB₄O₇: space group P2_1/c, 96 atoms in the primitive cell, 9.80 Å³ per atom, 2.76 g/cm³", "Neighbours: Ca1 has 8 O at 2.33 to 2.88 Å. Ca2 has 8 O (7 at 2.26 to 2.55 and 1 at 3.10 Å) [1 more O at 3.30 Å]. B1, B3, B6 and B8 have 4 O at 1.42 to 1.54 Å. B2, B4, B5 and B7 have 3 O at 1.34 to 1.40 Å. O1 and O13 have 2 B at 1.40 to 1.54 Å (116 to 129° apart) and 2 Ca at 2.41 to 2.60 Å. O2, O4, O5, O6, O11 and O12 have 2 B at 1.36 to 1.51 Å (118 to 137° apart) and 1 Ca at 2.33 to 2.54 Å. O3 and O8 have 2 B (1 at 1.35 to 1.37 and 1 at 1.53 to 1.54 Å) (117 to 120° apart) and 1 Ca at 2.26 to 2.36 Å. O7 and O10 have 2 B at 1.34 to 1.46 Å (125 to 129° apart) and 1 Ca at 2.69 to 2.88 Å. O9 has 2 B at 1.37 and 1.51 Å (122° apart) and 2 Ca at 2.43 and 3.10 Å. O14 has 2 B at 1.42 Å (110° apart). The shortest Ca–B distance is 2.83 Å and Ca–Ca 3.88 Å.", "Formation energy: −2.828 eV per atom, from fcc Ca (space group Fm-3m), α-rhombohedral B (space group R-3m) and O₂ molecules.", "Magnetism: no moments survive from a start with parallel spins.", "Band gap (r²SCAN+D4): 6.42 eV, direct, at Γ."]}, "run_times": {"this_calculation": ["The learned potential PET-MAD, first guess at the structure, which DFT may not use (96 atoms): 63 s on 4 vCPUs (AMD EPYC).", "r²SCAN+D4 single point, 2 runs (96 atoms): 29 s (12 k-points, spin-polarised) and 31 s (54 k-points) on 16 vCPUs.", "r²SCAN+D4 relaxation (96 atoms, 12 k-points, 7 steps): 26 s on 16 vCPUs (AMD EPYC).", "r²SCAN+D4 single point with band energies, 2 runs (96 atoms, 12 k-points): 16 s (bands at 5 k-points) and 95 s (bands at 55 k-points) on 16 vCPUs (AMD EPYC).", "Together these used 57 vCPU-minutes."]}}